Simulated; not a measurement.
{"formula": "SrAl4Sb2O12", "space_group": "I4/m", "property": "electronic permittivity and Born charges", "method": {"name": "HSE06 perturbation theory, with the ions held, on the structure from r²SCAN", "program": "dft", "known_error": "In our tests of HSE06 on 19 crystals without moments, the electronic permittivity was typically 2% from the measured one, and at worst 35% too low."}, "notes": ["The indices and the reflectance, at normal incidence, hold well below the gap and above the vibrations, and the polarisability is by Clausius and Mossotti's relation. A single permittivity is a mean over directions, and the single index and the reflectance follow from the mean electronic permittivity. The principal indices are listed lowest first, and the birefringence is their spread.", "Tensors have x along a and y in the plane of a and b, and a Born tensor is that of the atom at its site's listed position, with a row for each direction of the field. An element's sites are numbered in the structure's order.", "The structure's stability wasn't tested in HSE06.", "The values leave out spin–orbit coupling.", "The remaining notes are on the crystal's structure and ground state.", "The gap in r²SCAN is typically 20 to 30% too narrow, by our tests."], "values": {"electronic_permittivity": 3.18, "refractive_index": 1.78, "principal_refractive_indices": [1.766, 1.766, 1.814], "birefringence": 0.048, "reflectance_below_the_gap": 0.079, "electronic_polarisability_Å3_per_formula_unit": 21.1, "electronic_permittivity_tensor": [[3.12, 0, 0], [0, 3.12, 0], [0, 0, 3.29]], "born_charges_e": [{"site": "Sr", "mean": 2.7, "tensor": [[2.99, -0.06, 0], [0.06, 2.99, 0], [0, 0, 2.1]]}, {"site": "Al", "mean": 2.97, "tensor": [[3.01, -0.37, -0.15], [-0.36, 2.62, -0.2], [0.09, 0.06, 3.26]]}, {"site": "Sb", "mean": 4.49, "tensor": [[4.13, 0.48, 0], [0.43, 4.41, 0], [0, 0, 4.94]]}, {"site": "O1", "mean": -1.98, "tensor": [[-2.07, 0.26, 0], [0.22, -1.89, 0], [0, 0, -1.99]]}, {"site": "O2", "mean": -1.96, "tensor": [[-1.29, 0.01, 0], [-0.04, -2.63, 0], [0, 0, -1.97]]}, {"site": "O3", "mean": -1.97, "tensor": [[-2.44, 0.04, 0.15], [-0.01, -1.34, -0.02], [0.09, -0.02, -2.13]]}, {"site": "O4", "mean": -1.94, "tensor": [[-1.86, 0.08, -0.08], [0.18, -1.82, -0.23], [-0.04, -0.21, -2.15]]}]}, "structure": {"cell": {"a": 9.792, "c": 8.779}, "sites": [["Sr", "4e", 0, 0, 0.224], ["Al", "16i", 0.1489, 0.3334, 0.1658], ["Sb", "8h", 0.1648, 0.6488, 0], ["O", "8h", 0.1489, 0.1981, 0], ["O", "8h", 0.1584, 0.4513, 0], ["O", "16i", 0.0395, 0.6679, 0.174], ["O", "16i", 0.1543, 0.1986, 0.3304]], "relaxed_in": "r²SCAN", "starting_structure": "a guess, made by putting other elements into another crystal's structure, and relaxing or resizing it with learned potentials"}, "ground_state": {"method": "r²SCAN", "program": "dft", "energy_above_hull_meV_per_atom": 1, "magnetic_order": "none"}, "run_times": {"this_property": ["HSE06 single point (38 atoms, 2×2×2 k-mesh): 12 s on 16 vCPUs (AMD EPYC).", "HSE06 DFPT permittivity and Born charges with their ground state (38 atoms, 2×2×2 k-mesh, further k-points of its own for the field's response): 82 s on 16 vCPUs (AMD EPYC).", "Together these used 25 vCPU-minutes."]}}